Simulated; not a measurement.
{"series": "Reduction of Mo(V) with 1 × chloride, at a net charge of q, to Mo(IV), with a proton for each electron", "what_changes": "the net charge q, by protons", "about": "These values are gathered from the members' own records, and the series may have further members that aren't given here. A pair of members is compared in the methods that have both. The methods disagree on it if two put it in opposite orders, each by more than any stated margin, and it's otherwise too close to tell if one is within that margin. Signs are counted likewise. A percentage is null where the mean size is within the margin. Agreement between methods doesn't show that they're right.", "quantities": [{"quantity": "standard potential against the hydrogen electrode, in V, with 12 outer waters", "methods_and_checks": ["Single points in def2-TZVPD and SMD water, with any CCSD(T) in a local approximation (DLPNO) and near its basis limit, on B3LYP-D4's structures and vibrations of the lowest forms that a learned potential proposed, at 25 °C. Any CCSD(T) has ωB97M-V's outer waters. All methods share their arrangements, which scatter by about 6 kJ/mol a solute, so small differences between members may be chance. Against 76 potentials that were measured, or follow from measured constants, ωB97M-V's values with 12 outer waters were 0.20 V off on average (34% of their mean size), with a mean error of +0.12. The other methods' average misses were: PBE0-D3(BJ) 0.19, r²SCAN-D4 0.31, CCSD(T) 0.08 (on 12). Between like-charged cases that differ only in the ion or the ligand, the 104 changes were off by 35% of their measured mean size, and 96% of the 83 of 0.2 V or more had the right sign. Within one oxidation state, the 46 changes were off by 14% of their measured mean size, and 100% of the 35 of 0.2 V or more had the right sign. The check of ωB97M-V, whose marks were 0.3 V, 50% and 85%, was passed."], "members": [{"member": "q = 0", "note": "[MoOCl(OH)₂(H₂O)₂] + H⁺ + e⁻ ⇌ [MoCl(OH)₃(H₂O)₂].", "ωB97M-V": -0.05, "PBE0-D3(BJ)": -0.12, "r²SCAN-D4": -0.41}, {"member": "q = −1", "note": "[MoOCl(OH)₃(H₂O)]⁻ + H⁺ + e⁻ ⇌ [MoCl(OH)₄(H₂O)]⁻.", "ωB97M-V": -0.12, "PBE0-D3(BJ)": -0.21, "r²SCAN-D4": -0.44}, {"member": "q = −2", "note": "[MoO₂Cl(OH)₂]²⁻ + H₂O + H⁺ + e⁻ ⇌ [MoCl(OH)₅]²⁻.", "ωB97M-V": 0.13, "PBE0-D3(BJ)": -0.12, "r²SCAN-D4": -0.33}], "agreement": {"margin": 0.05, "all methods": {"on_each_member's_sign": {"agree": 1, "disagree": 1, "too_close_to_tell": 1}, "on_each_pair's_order": {"agree": 1, "disagree": 0, "too_close_to_tell": 2}}, "PBE0-D3(BJ) against ωB97M-V": {"on_each_member's_sign": {"agree": 1, "disagree": 1, "too_close_to_tell": 1}, "on_each_pair's_order": {"agree": 2, "disagree": 0, "too_close_to_tell": 1}, "mean_difference": -0.137, "mean_absolute_difference_as_percent_of_the_mean_size": 136.7, "mean_absolute_difference_in_changes_between_members_as_percent_of_their_mean_size": 72.0}, "r²SCAN-D4 against ωB97M-V": {"on_each_member's_sign": {"agree": 1, "disagree": 1, "too_close_to_tell": 1}, "on_each_pair's_order": {"agree": 2, "disagree": 0, "too_close_to_tell": 1}, "mean_difference": -0.38, "mean_absolute_difference_as_percent_of_the_mean_size": 380.0, "mean_absolute_difference_in_changes_between_members_as_percent_of_their_mean_size": 56.0}}}, {"quantity": "standard potential against the hydrogen electrode, in V, with no outer waters", "methods_and_checks": ["Single points in def2-TZVPD and SMD water, with any CCSD(T) in a local approximation (DLPNO) and near its basis limit, on B3LYP-D4's structures and vibrations of the lowest forms that a learned potential proposed, at 25 °C. Each species' form was chosen by ωB97M-V, allowing for outer waters, and so needn't be its lowest without them, or in another method. Against 76 potentials that were measured, or follow from measured constants, ωB97M-V's values with no outer waters were 0.47 V off on average (83% of their mean size), with a mean error of +0.43. The other methods' average misses were: PBE0-D3(BJ) 0.36, r²SCAN-D4 0.27, LC-ωPBE-D3(BJ) 0.44, CCSD(T) 0.29 (on 12). Between like-charged cases that differ only in the ion or the ligand, the 104 changes were off by 29% of their measured mean size, and 99% of the 83 of 0.2 V or more had the right sign. Within one oxidation state, the 46 changes were off by 18% of their measured mean size, and 100% of the 35 of 0.2 V or more had the right sign. The check of ωB97M-V, whose marks were 0.3 V, 50% and 85%, was missed."], "members": [{"member": "q = 0", "note": "[MoOCl(OH)₂(H₂O)₂] + H⁺ + e⁻ ⇌ [MoCl(OH)₃(H₂O)₂].", "ωB97M-V": -0.08, "PBE0-D3(BJ)": -0.17, "r²SCAN-D4": -0.44, "LC-ωPBE-D3(BJ)": -0.03}, {"member": "q = −1", "note": "[MoOCl(OH)₃(H₂O)]⁻ + H⁺ + e⁻ ⇌ [MoCl(OH)₄(H₂O)]⁻.", "ωB97M-V": -0.28, "PBE0-D3(BJ)": -0.39, "r²SCAN-D4": -0.65, "LC-ωPBE-D3(BJ)": -0.23}, {"member": "q = −2", "note": "[MoO₂Cl(OH)₂]²⁻ + H₂O + H⁺ + e⁻ ⇌ [MoCl(OH)₅]²⁻.", "ωB97M-V": -0.2, "PBE0-D3(BJ)": -0.38, "r²SCAN-D4": -0.6, "LC-ωPBE-D3(BJ)": -0.13}], "agreement": {"margin": 0.05, "all methods": {"on_each_member's_sign": {"agree": 2, "disagree": 0, "too_close_to_tell": 1}, "on_each_pair's_order": {"agree": 2, "disagree": 0, "too_close_to_tell": 1}}, "PBE0-D3(BJ) against ωB97M-V": {"on_each_member's_sign": {"agree": 3, "disagree": 0}, "on_each_pair's_order": {"agree": 2, "disagree": 0, "too_close_to_tell": 1}, "mean_difference": -0.127, "mean_absolute_difference_as_percent_of_the_mean_size": 67.9, "mean_absolute_difference_in_changes_between_members_as_percent_of_their_mean_size": 45.0}, "r²SCAN-D4 against ωB97M-V": {"on_each_member's_sign": {"agree": 3, "disagree": 0}, "on_each_pair's_order": {"agree": 2, "disagree": 0, "too_close_to_tell": 1}, "mean_difference": -0.377, "mean_absolute_difference_as_percent_of_the_mean_size": 201.8, "mean_absolute_difference_in_changes_between_members_as_percent_of_their_mean_size": 20.0}, "LC-ωPBE-D3(BJ) against ωB97M-V": {"on_each_member's_sign": {"agree": 2, "disagree": 0, "too_close_to_tell": 1}, "on_each_pair's_order": {"agree": 3, "disagree": 0}, "mean_difference": 0.0567, "mean_absolute_difference_as_percent_of_the_mean_size": 30.4, "mean_absolute_difference_in_changes_between_members_as_percent_of_their_mean_size": 10.0}}}]}